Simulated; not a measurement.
{"formula": "Tl3VBr7", "space_group": "C2", "property": "magnetic ground state among collinear orders", "method": {"name": "r²SCAN+U+rVV10 (U = 1 eV on V)", "program": "dft", "known_error": "On oxides and halides with a U in our tests, it told rightly whether a magnet has a net moment or is an antiferromagnet in 158 of 184, missed measured ordered moments by 0.3 μB on average, and gave an order to 10 of 11 that really have none. Its competing phases and elements may have used any of our builds. Put on one zero, their energies agreed within 0.13 meV per atom in nine of ten, but about one magnetic run in fifty ended in another state."}, "notes": ["The moments are spins alone, and a site's is that within a sphere whose radius is about 0.4 of its atom's shortest bond.", "A label such as Tl1 counts that element's sites, in the structure's order.", "The values with spin–orbit coupling rest on a further run, with no atom moved and the spins started along c. All the others leave it out.", "The polarisation is averaged over about 0.1 eV.", "Moments that are too large can reverse the polarisation's sign, as they do in iron."], "caution": "Some of these results are doubtful; see the notes after them.", "structure": {"cell": {"a": 9.19, "b": 10.564, "c": 7.167, "beta": 102.05}, "sites": [["Tl", "2a", 0, 0, 0], ["Tl", "2a", 0, 0.448, 0], ["Tl", "2b", 0, 0.6835, 0.5], ["V", "2b", 0, 0.2319, 0.5], ["Br", "2a", 0, 0.7196, 0], ["Br", "4c", 0.1599, 0.2333, 0.2429], ["Br", "4c", 0.1665, 0.4046, 0.6785], ["Br", "4c", 0.1694, 0.0659, 0.676]], "relaxed_in": "r²SCAN+U+rVV10 (U = 1 eV on V)", "starting_structure": "a calculated one from the Alexandria database"}, "values": {"magnetic_order": "ferromagnetic", "kind_of_order_is_decided_in_this_method": false, "net_moment_μB_per_formula_unit": 1.05, "magnetisation_T": 0.036, "site_moments_μB": {"Tl1": -0.07, "Tl2": -0.13, "V": 1.78, "Br2": -0.07, "Br1": -0.19, "Br4": -0.05, "Br3": -0.07}, "spin_polarisation_at_fermi_level_percent": 14, "with_spin_orbit": {"sizes_of_spin_moments_μB": {"V": 1.78, "Br": {"from": 0.05, "to": 0.18}}, "net_spin_moment_μB_per_formula_unit": 1.05}, "without_it_on_the_same_k_points": {"sizes_of_spin_moments_μB": {"V": 1.78, "Br": {"from": 0.05, "to": 0.19}}, "net_spin_moment_μB_per_formula_unit": 1.04}, "list_of_orders": [{"order": "parallel spins", "energy_meV_per_magnetic_atom": 0}, {"order": "spins opposed in all of the V–V pairs at 7.00 Å and none at 7.17 Å", "energy_meV_per_magnetic_atom": 0.9}, {"order": "spins opposed in 1/4 of the V–V pairs at 7.00 Å and none at 7.17 Å", "energy_meV_per_magnetic_atom": 22}, {"order": "spins opposed in half of the V–V pairs at 7.00 Å and none at 7.17 Å", "energy_meV_per_magnetic_atom": 40}]}, "ground_state": {"method": "r²SCAN+U+rVV10", "program": "dft", "energy_above_hull_meV_per_atom": 63}, "notes_on_the_results": {"notes": ["By their coarse meshes of k-points, the list's energies can be several meV off.", "The crystal's relaxation moved far from the starting structure.", "The crystal's relaxation began in space group Cm with 11 atoms in the primitive cell, and didn't keep that symmetry.", "The magnetic order is undecided, since the lowest states are too close to rank with confidence. One of them has opposed spins and no net moment, and the values are for another.", "This is the lowest state found from 12 collinear starts. The list's distances and energies, per V, are from rougher runs with fewer k-points, on the structure relaxed from parallel spins. With the full k-points, and relaxed only where that promised a gain, the best other state lies 0.1 meV per V higher. The list leaves out further states, from +62 up.", "The electrons with a U may settle in several states, and this is the lowest that a search found in this cell.", "The majority spin has a gap of 0.25 eV, with the Fermi level within 0.05 eV of its upper edge.", "The crystal comes out as a metal with its U, which suits insulators: a U favours moments, and an order of charges or orbitals that would open a gap can be missed."]}}